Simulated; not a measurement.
{"material": "amorphous In₇₀Zn₂₀Sn₁₀ oxide", "nominal_atomic_percent": {"In": 28.57, "O": 59.18, "Sn": 4.08, "Zn": 8.16}, "how_its_cells_were_made": "The learned potential PET-MAD-S 1.6 cooled 6 melts of about 98 atoms (starting temperature 3100 to 3800 K) at 74 to 250 K/ps, with its pressure corrected to DFT's, to 45% of their starting temperature, and then to 300 K in a few ps. VASP, in r²SCAN+rVV10 without spin, then relaxed each glass's atoms and volume at 0 K. Springs kept the hot anions from pairing. So fast a quench leaves more disorder than a real glass has, and the composition may really crystallise or unmix.", "cell": "Number 4 of 6. One cell's values scatter about the glass's.", "atoms_in_the_cell": {"In": 28, "O": 58, "Sn": 4, "Zn": 8}, "structure": {"method": "A learned potential's quench, last relaxed in r²SCAN+rVV10 by our DFT code.", "cubic_cell_side_angstrom": 10.826, "positions_angstrom": {"In": [[9.18, 5.56, 8.73], [10.25, 10.56, 5.45], [3.29, 1.43, 9.22], [9.89, 8.48, 2.51], [4.46, 9.68, 6.49], [5.02, 2.46, 6.77], [5.93, 4.25, 9.45], [2.3, 0.98, 2.59], [3.64, 6.17, 6.06], [5.49, 5.83, 2.33], [2.11, 4.42, 8.81], [8.23, 2.22, 9.34], [9.49, 7.06, 5.76], [1.25, 5.86, 3.44], [10.41, 0.58, 1.57], [1.33, 8.96, 7.53], [4.67, 9.46, 1.59], [9.39, 9.33, 9.37], [1.9, 8.9, 4.08], [0.79, 6.75, 0.24], [7.04, 4.57, 5.17], [0.08, 3.5, 0.55], [4.64, 3.24, 3.85], [3.1, 4.22, 1.03], [8.58, 5.74, 2.31], [0.24, 1.24, 8.57], [6.71, 7.37, 7.5], [7.05, 0.48, 4.01]], "O": [[0.71, 4.2, 4.69], [7.87, 8.31, 5.98], [8.5, 1.08, 2.4], [3.67, 5.02, 2.95], [7.17, 6.29, 3.91], [2.81, 5.92, 10.21], [9.5, 7.07, 0.91], [1.92, 10.69, 8.87], [10.51, 5.87, 7.14], [0.38, 1.61, 5.27], [6.45, 9.14, 0.32], [2.38, 4.68, 6.78], [7.83, 5.64, 6.87], [5.08, 3.99, 0.49], [3.43, 2.15, 5.19], [10.08, 1.75, 10.43], [1.19, 5.03, 1.54], [0.11, 10.14, 3.42], [0.53, 8.36, 9.62], [8.3, 7.55, 9.05], [2.06, 2.99, 10.45], [2.37, 6.99, 4.69], [2.85, 7.46, 7.74], [3.48, 8.54, 0.07], [8.0, 4.29, 9.82], [7.79, 0.02, 9.48], [9.31, 9.82, 0.68], [4.19, 3.32, 8.6], [1.75, 2.41, 7.82], [5.0, 4.52, 5.66], [6.22, 2.21, 5.01], [5.72, 9.96, 4.88], [0.13, 8.59, 5.74], [2.49, 9.79, 5.96], [6.84, 2.74, 7.81], [1.11, 7.76, 2.19], [9.67, 2.66, 7.73], [9.36, 3.86, 2.01], [4.56, 0.48, 10.58], [0.14, 5.03, 9.81], [5.92, 0.33, 2.17], [5.46, 6.18, 8.81], [1.46, 0.15, 0.87], [10.3, 10.3, 7.74], [5.19, 7.85, 2.85], [5.22, 7.54, 5.91], [5.28, 8.81, 8.38], [0.62, 2.24, 2.38], [6.49, 3.96, 3.0], [3.25, 10.07, 3.03], [4.7, 0.59, 7.7], [7.08, 1.95, 0.31], [6.97, 6.04, 0.98], [3.71, 2.38, 2.17], [8.39, 0.47, 5.56], [7.96, 9.15, 3.17], [9.97, 6.58, 3.76], [8.83, 3.51, 5.05]], "Sn": [[1.77, 2.93, 5.87], [4.0, 7.41, 9.36], [7.48, 10.79, 0.87], [6.55, 8.21, 4.35]], "Zn": [[7.67, 2.91, 1.9], [10.08, 4.18, 6.35], [1.89, 9.61, 10.53], [5.81, 10.49, 9.23], [8.16, 2.13, 6.42], [5.15, 1.95, 0.89], [10.25, 2.92, 3.78], [7.58, 7.57, 0.11]]}}, "density": {"method": "The volume that VASP's r²SCAN+rVV10 gave after the learned potential's quench.", "known_error": "It was 4% from the measured density (root mean square) in 45 oxide glasses and dense films.", "g_per_cm3": 6.73}, "thermal_conductivity": {"method": "Calculated by the harmonic theory of Allen and Feldman, in r²SCAN+rVV10 without spin, by our plane-wave PAW DFT code. That relaxed the cell's atoms again at its volume, to 0.003 eV/Å, and found its force constants by perturbation theory, at 500 eV and Γ. They were interpolated to 4×4×4 wavevectors, with the long-ranged forces of the Born charges. A mode's diffusivity sums its couplings to the others by the heat flux, and we gave that sum's delta function a Gaussian's standard deviation of 1 meV, which is four spacings of the lower half of the modes. The modes have Bose–Einstein statistics, and the structure is frozen at every temperature. Anharmonicity, the long free paths of sound waves, any electrons' heat and a film's interfaces are left out.", "known_error": "It usually reads low, and it failed its check on films. For about 55 bulk oxide glasses at room temperature, it gave a median 0.8 of the measured value, and 0.65 to 1.1 for eight in ten. About a quarter of those were measured as diffusivities, which we multiplied by our own heat capacities. For 19 oxide and nitride films the median was 0.8 too, but that range was 0.5 to 1.6, and it predicted the changes between one laboratory's films no better than assuming none. In–Zn and In–Ga–Zn oxides read 0.45 to 0.75, and no oxide of Hf or Zr could be checked. Other temperatures are nearly unchecked, and the cold values can be much lower still, as Si₃N₄'s was at 100 K.", "at_300_k_w_per_m_k": 0.805, "along_x_y_and_z_at_300_k_w_per_m_k": [0.825, 0.818, 0.773], "by_temperature_w_per_m_k": {"100 K": 0.451, "150 K": 0.594, "200 K": 0.693, "250 K": 0.76, "300 K": 0.805, "400 K": 0.86, "500 K": 0.889, "600 K": 0.905}}, "dielectric_response": {"method": "Perturbation theory in r²SCAN+rVV10 by our DFT code, on a shifted 2×2×2 mesh, with the ions' part from the harmonic modes at Γ. One soft mode can dominate that part in a cell.", "known_error": "These weren't themselves checked against measurements. In 356 oxide cells both constants were a median 2% above those of a method in VASP, whose static constant erred by about 25% against measured oxides. That one was 1.6 to 1.8 times too high for five of nine films with much La or Zr, and only 0.4 to 0.6 of the four highest measured constants, those of Nb₂O₅, SrTa₂O₆, LaLuO₃ and a bismuth borate.", "electronic_dielectric_constant": 4.54, "static_dielectric_constant": 14.5, "mean_born_charges_e": {"In": 3.28, "O": -2.14, "Sn": 3.86, "Zn": 2.14}}, "notes_on_the_results": {"remarks": ["3 of the 6 melts showed Bragg peaks at first, and ended amorphous only when cooled again, faster."]}, "run_times": ["r²SCAN+rVV10 relaxation, perturbation theory with a field and Allen–Feldman sums in our DFT code (98 atoms): 516 s on 16 vCPUs (AMD EPYC)."]}